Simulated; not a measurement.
{"formula": "K2BaPbBi2", "space_group": "Pmc2_1", "property": "orbital make-up of the electronic states", "method": {"name": "r²SCAN+rVV10, with Löwdin's projections of the states", "program": "our DFT code", "known_error": "In our tests on 61 crystals, our DFT code and VASP agreed within 0.05 eV on a centre and 1 point on a share nine times in ten, but another choice of orbitals often changes a share by 10 to 60% of itself, and typically moves a centre by 0.1 eV, or by 0.3 for an early metal's d and 0.7 for a metal's p."}, "notes": ["Our DFT code projects the states on free atoms' orbitals, made orthogonal by Löwdin's method, and our own script averages over energy, so counts and shares are approximate.", "A shell's centre is the mean energy of the middle 80% of its filled states, over all its element's atoms, and its marks are the means around their 10% and 90% points. Its count includes its share of the bonds, so a formally empty shell has one too.", "Energies are from the valence-band top, and states are counted down to −17 eV. A shell may have gaps between its marks, so its centre is a mean and needn't be a level. Weight in a distant band can pull a mark far out, and the centre too.", "The shares of the highest filled and the lowest empty state are means over any states that are degenerate with them. Those within 0.3 eV can differ, since a flatter band nearby can outweigh that state.", "The rest of the states lies in shells that aren't named, such as most elements' outer s, or in no orbital, as between the atoms. Most metals' empty p shells aren't projected on, so their neighbours' counts and shares take in part of that weight.", "The empty d shell of Ba is projected on for the shares, and not for the counts.", "The d shell of Ba is wide enough to take in part of the neighbours' states, so its weight in the filled states can be too high.", "These states are calculated without spin–orbit coupling, which would split Ba 5p, Bi 6p and Pb 6p, and could mix or swap the make-up of the band edges.", "The remaining notes are on the crystal's structure and ground state.", "Without spin–orbit coupling, the gap in r²SCAN+rVV10 of a compound of Pb, Bi or Po can be far wider than the real one, as it is in PbTe and Bi₂Te₃.", "With spin–orbit coupling a gap in r²SCAN+rVV10 is usually too narrow, so it needn't be nearer the real one than the gap without."], "structure": {"cell": {"a": 5, "b": 10.104, "c": 9.482}, "sites": [["K", "2a", 0, 0.1883, 0], ["K", "2b", 0.5, 0.0806, 0.3253], ["Ba", "2a", 0, 0.4333, 0.4106], ["Pb", "2b", 0.5, 0.2981, 0.7426], ["Bi", "2a", 0, 0.144, 0.6085], ["Bi", "2b", 0.5, 0.4144, 0.1271]], "relaxed_in": "r²SCAN+rVV10", "starting_structure": "a calculated one from the Alexandria database"}, "values": {"filled_shells": {"K 3p": {"electrons_per_atom": 6.0, "centre_eV": -15.47, "lower_mark_eV": -15.6, "upper_mark_eV": -15.4}, "Ba 5p": {"electrons_per_atom": 6.0, "centre_eV": -13.97, "lower_mark_eV": -14.1, "upper_mark_eV": -13.7}, "Pb 6s": {"electrons_per_atom": 1.8, "centre_eV": -8.47, "lower_mark_eV": -10.8, "upper_mark_eV": -4.6}, "Pb 6p": {"electrons_per_atom": 2.5, "centre_eV": null, "lower_mark_eV": null, "upper_mark_eV": -1.2}, "Bi 6s": {"electrons_per_atom": 1.8, "centre_eV": -10.31, "lower_mark_eV": -10.9, "upper_mark_eV": -8.4}, "Bi 6p": {"electrons_per_atom": 4.2, "centre_eV": -1.58, "lower_mark_eV": -3.4, "upper_mark_eV": -0.6}}, "shares_within_0.3_eV_of_the_valence_band_top_percent": {"Bi 6p": 62, "Pb 6p": 12, "Pb 6s": 10, "Ba 5d": 7, "Bi 6s": 1, "the rest": 8}, "shares_within_0.3_eV_of_the_conduction_band_bottom_percent": {"Pb 6p": 44, "Bi 6p": 15, "Ba 5d": 10, "Bi 6s": 5, "Pb 6s": 2, "the rest": 23}, "shares_of_the_highest_filled_state_percent": {"Bi 6p": 65, "Pb 6p": 11, "Pb 6s": 9, "Ba 5d": 6, "Bi 6s": 1, "the rest": 7}, "shares_of_the_lowest_empty_state_percent": {"Pb 6p": 53, "Ba 5d": 15, "Bi 6p": 8, "Bi 6s": 6, "Pb 6s": 1, "the rest": 18}}, "ground_state": {"method": "r²SCAN+rVV10", "program": "our DFT code", "energy_above_hull_meV_per_atom": 12, "magnetic_order": "none"}, "notes_on_the_results": {"notes": ["Part of Pb 6p lies far down, among the s bands, which pull its lower mark down to −6.7 eV, and can pull its centre too, which comes out at −2.32 eV, so neither is given as a value.", "The highest energy at which K 3p holds most of the states is −15.36 eV, and the next band begins 1.25 eV above that. The highest energy at which Ba 5p holds most of the states is −13.81 eV, and the next band begins 2.60 eV above that.", "The remaining notes are on the crystal's structure and ground state.", "Spin–orbit coupling takes the ground state's density of states at the Fermi level from 0.00 to 0.06 per eV per atom."]}, "run_times": {"this_property": ["Our DFT code, r²SCAN+rVV10 single point with density of states, 2 runs (12 atoms, 54 k-points, 396-point k-mesh for the density of states): 98 s to 1.7 min each on 16 vCPUs (Intel Xeon).", "Of these, the runs added for the analysis of the shells (methods run: r²SCAN+rVV10) used 26 vCPU-minutes.", "Of these, the runs added for the analysis of the band edges (methods run: r²SCAN+rVV10) used 28 vCPU-minutes.", "A calculation may also rest on runs that weren't added for it."]}}